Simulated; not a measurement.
{"formula": "Ca2Ga5Sn", "space_group": "Cmcm", "property": "relaxed structure and formation energy", "method": {"name": "r²SCAN", "program": "dft", "known_error": "On alloys and other crystals with few anions or none in our tests, it missed measured formation enthalpies by 0.05 eV per atom and volumes by 1.5% on average. Its competing phases and elements may have used any of our builds. Put on one zero, their energies agreed within 0.13 meV per atom in nine of ten, but about one magnetic run in fifty ended in another state."}, "notes": ["The values with spin–orbit coupling rest on a further run, with no atom moved. All the others leave it out.", "The hull is built from a list of measured and predicted phases of these elements, in the same method. Most of those were relaxed by a learned potential and then loosely by DFT, which in a few left the potential's cell as it was.", "The states at the Fermi level are averaged over about 0.1 eV.", "A label such as Ca1 counts that element's sites, in the structure's order.", "The formation energy is relative to fcc Ca, α-Ga and grey Sn.", "Our list of phases has no other structure of this formula, so none was compared.", "r²SCAN puts grey tin, the reference for Sn, about 0.1 eV per atom too far below white tin, the metal (against the real difference in Mehl et al., arXiv:2010.07168). So a metal's formation energy can be about 0.1 eV too high for each Sn atom, as our fit to measured intermetallics also finds, with a wide scatter. That changes its energy above the hull only where elemental Sn is a competing phase."], "structure": {"cell": {"a": 4.432, "b": 18.008, "c": 8.844}, "sites": [["Ca", "4a", 0, 0, 0], ["Ca", "4c", 0, 0.2016, 0.25], ["Ga", "4c", 0, 0.4154, 0.25], ["Ga", "8f", 0, 0.1898, 0.6066], ["Ga", "8f", 0, 0.3492, 0.5051], ["Sn", "4c", 0, 0.5641, 0.25]], "relaxed_in": "r²SCAN", "before_relaxation": {"source": "a calculated one from the Alexandria database", "space_group": "Cmcm", "cell": {"a": 4.504, "b": 17.939, "c": 8.998}, "sites": [["Ca", "4a", 0, 0, 0], ["Ca", "4c", 0, 0.2003, 0.25], ["Ga", "4c", 0, 0.4085, 0.25], ["Ga", "8f", 0, 0.19, 0.6068], ["Ga", "8f", 0, 0.3468, 0.5113], ["Sn", "4c", 0, 0.5605, 0.25]]}}, "values": {"formation_energy_eV_per_atom": -0.428, "energy_above_hull_meV_per_atom": 59, "cohesive_energy_eV_per_atom": 3.13, "band_gap_eV": 0.0, "states_at_fermi_level_per_eV_per_atom": 0.31, "unenhanced_sommerfeld_coefficient_mJ_per_K2_per_mol_of_atoms": 0.72, "density_g_per_cm3": 5.15, "volume_Å3_per_atom": 22.06, "magnetic_order": "none", "formation_energy_with_spin_orbit_eV_per_atom": -0.429, "band_gap_with_spin_orbit_eV": 0.0, "states_at_fermi_level_with_spin_orbit_per_eV_per_atom": 0.3, "dimensions_of_bonding": 3, "is_polar": false, "nearest_neighbours_Å": {"Ga–Ga": 2.53, "Ga–Sn": 2.67, "Ca–Ga": 3.16, "Ca–Sn": 3.32}, "neighbours": {"Ca1": "4 Sn at 3.34 Å and 10 Ga (4 at 3.48, 4 at 3.51 and 2 at 3.55 Å)", "Ca2": "12 Ga at 3.16 to 3.49 Å and 2 Sn at 3.32 Å", "Ga1": "6 Ga (2 at 2.55 and 4 at 3.18 Å), 1 Sn at 2.68 Å and 4 Ca at 3.48 Å", "Ga2": "6 Ga (3 at 2.53 to 2.54 and 3 at 3.01 to 3.18 Å) and 4 Ca (1 at 3.16, 2 at 3.22 and 1 at 3.55 Å)", "Ga3": "4 Ga (2 at 2.53, 1 at 2.55 and 1 at 3.01 Å), 1 Sn at 2.67 Å and 5 Ca (2 at 3.23, 1 at 3.49 and 2 at 3.51 Å)", "Sn": "3 Ga (2 at 2.67 and 1 at 2.68 Å) and 6 Ca (2 at 3.32 and 4 at 3.34 Å)"}, "lowest_mixture_of_other_formulas": [{"formula": "CaGa4", "space_group": "I4/mmm", "share_of_atoms": 0.625, "formation_energy_eV_per_atom": -0.422, "structure_is_from": "the Materials Project"}, {"formula": "CaGaSn", "space_group": "P6_3/mmc", "share_of_atoms": 0.375, "formation_energy_eV_per_atom": -0.595, "structure_is_from": "the Materials Project"}], "energy_above_that_mixture_meV_per_atom": 59}, "notes_on_the_results": {"notes": ["DFT reaches this structure both by itself and after a learned potential has taken the relaxation's first steps. No distortion of lower symmetry was looked for, except any that an order of spins or orbitals brings, so the crystal may be unstable against one.", "No moments survive from a start with parallel spins."]}, "run_times": {"relaxation_and_ground_state": ["The learned potential PET-MAD, first guess at the structure, which DFT may not use (16 atoms): 14 s on 4 vCPUs (Intel Xeon).", "r²SCAN single point, 3 runs (16 atoms): from 13 s (24 k-points, spin-polarised) to 43 s (120 k-points, light settings) on 4 vCPUs, summing to 83 s.", "r²SCAN single point, 2 runs (16 atoms): 18 s (120 k-points, spin-polarised, light settings) and 25 s (270 k-points) on 16 vCPUs (Intel Xeon).", "r²SCAN relaxation, 3 runs (16 atoms): from 8 s (48 k-points, 5 steps) to 38 s (270 k-points, 7 steps) on 16 vCPUs, summing to 61 s.", "r²SCAN single point with band energies (16 atoms, 160 k-points, bands at 142 k-points): 39 s on 16 vCPUs (Intel Xeon).", "r²SCAN single point with density of states (16 atoms, 80 k-points, 640-point k-mesh for the density of states): 29 s on 16 vCPUs (Intel Xeon).", "r²SCAN+SOC single point with density of states (16 atoms, 80 k-points, 640-point k-mesh for the density of states): 2.2 min on 16 vCPUs (Intel Xeon).", "Together these used 87 vCPU-minutes."]}}